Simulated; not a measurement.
{"formula": "Ge", "space_group": "Fd-3m", "property": "point defect", "of": {"defect": "interstitial Cr"}, "method": {"name": "r²SCAN supercell at one k-point, searched from several starting structures in PBEsol, corrected for its size, and set against HSE06's band edges, with the energies of the states that are stable or nearly so from a larger supercell of 128 atoms", "program": "VASP 6.6.1, with our DFT code for the band edges and the permittivity, and pydefect 0.10.1 for the correction", "known_error": "Twenty-nine levels of Ti to Cu, nearly all in tetrahedral semiconductors, were 0.2 eV from measured ones on average, but both in gaps of over 3.5 eV were 0.8 too high; formation energies were 0.5 eV off for Schottky and Frenkel pairs, nearly all in halides, and a like calculation of neutral oxygen vacancies was 0.8 eV off; those tests had no larger supercell. This method failed a later check on impurities in Ge, which was that check's only host with a gap under 1 eV. It missed 7 of 21 measured levels, and we allowed at most a fifth. With each missed one put at a band edge, it was off by 24% of the gap on average, and a guess of mid-gap by 23%. That leaves out 9 more, which it hadn't settled or hadn't been run for."}, "notes": ["Where Cr has a partly filled d or f shell, its levels are less sure, since r²SCAN misplaces such a shell."], "caution": "Some of these results are doubtful; see the notes after them.", "structure": {"origin_choice": 2, "cell": {"a": 5.673}, "sites": [["Ge", "8a", 0.125, 0.125, 0.125]], "relaxed_in": "r²SCAN", "starting_structure": "a measured one from the Crystallography Open Database"}, "values": {"host_band_gap_eV": 0.77, "stable_charges": [1, 0], "further_charges_may_be_stable": true, "transition_levels": [{"charges": "+1/0", "above_valence_band_eV": null, "below_conduction_band_eV": null}], "formation_energy_with_fermi_level_at_valence_band_top_eV": {"+2": 2.04, "+1": 1.8, "0": null}, "formation_energy_with_fermi_level_in_mid_gap_eV": 2.18, "growth_for_these_energies": {"favours_the_defect": "most", "chemical_potentials_from_elements_at_0_K_eV": {"Cr": -0.02}, "in_equilibrium_with": ["elemental Ge", "solid Cr₅Ge₃ from the Materials Project"]}, "unpaired_electrons": {"+1": 5}}, "ground_state": {"method": "r²SCAN", "program": "our DFT code", "energy_above_hull_meV_per_atom": 0, "magnetic_order": "none"}, "notes_on_the_results": {"notes": ["Charges from +4 to −2 were calculated, in a supercell of 54 atoms whose images lie 12.0 Å apart. There, at one mean-value k-point, away from Γ, VASP relaxed 25 defect structures with PBEsol, and then, with r²SCAN, the best at each charge that the defect held. A relaxation stops, often at its first step in the second functional, once it is predicted to gain under 4 meV more in the first or 8 meV in the second, and that gain is counted. One that runs out of steps may have up to 50 meV left. The size correction (after Kumagai and Oba) uses a static permittivity of 17.5. Across a direct gap of only 0.37 eV that permittivity may be too large, and so the correction too small.", "Aligned by the mean electrostatic potential, HSE06's valence-band top lies 0.12 eV below r²SCAN's, and its conduction-band bottom 0.24 eV above r²SCAN's, whose gap is 0.41 eV with the supercell's settings. Unless it is said below, a deep level stays put while those edges move, so its depth changes by that edge's shift.", "With r²SCAN, VASP also relaxed the states that are stable or nearly so in a larger supercell, of 128 atoms whose images lie 16.0 Å apart, and corrected them likewise. That changed their energies by −0.03 eV at +2 and −0.02 eV at +1. The results include those changes, while the structures and any other state's energy are the first cell's. Counting from the valence-band top, the first cell alone gave (+1/0) not settled.", "The level (+1/0) isn't given: a further electron may well be held like the one before it, but this method can't show how deeply. It isn't known whether the defect can turn negative.", "At a charge of +1, with five unpaired electrons and 90% of the atoms' spin on one Cr, it has 10 Ge at 2.54 to 2.95 Å.", "These energies put the crystal 1 meV per atom above its competing phases of other formulas, which is within the functional's error, so it is taken as level with them, which narrows the chemical potentials' range or fixes them. From its element at 0 K, whatever else that would form, it costs 0.02 eV less.", "These further numbers aren't settled. By r²SCAN's own states, at +4, +3, +2, +1, 0, −1 and −2, (+1/0) lies 0.44 eV inside the conduction band. A carrier in a wide orbital is counted from its band edge there, and moves with it from r²SCAN to HSE06. The energy of so spread an electron depends on the cell. At its one k-point, the perfect crystal's lowest empty level lies 0.66 eV above the conduction-band bottom.", "These numbers aren't settled, and are only for information. With the Fermi level at the valence-band top, the formation energy came out at 2.56 eV or less at a charge of 0. A bound isn't a run's energy, but that of the next charge with a weakly bound carrier added.", "With the Fermi level at the valence-band top, the formation energy is 5.16 eV at a charge of +4, 3.81 eV at +3, 4.39 eV at −1 and 6.02 eV at −2. By these runs those charges are never stable, and in a larger cell the defect may not keep them.", "At a charge of +2, where it isn't stable, the last carriers may be the band's own, which only so small a cell holds near the defect. Only its likeliest places were calculated, so a lower one may have been missed. Only the nearest neighbours are listed, so longer bonds may be left out.", "The functionals r²SCAN, HSE06 and DD-RSH-CAM agree that this defect can turn positive (a donor level), and that it is stable at a charge of +1 and 0. A level counts here however deep it is, and needn't dope the crystal. Further charges may be stable in each. No level has a value in two of them. These results aren't independent: each hybrid starts from r²SCAN's structures and spins and tries no other charge, and r²SCAN takes HSE06's band edges.", "Across a series of dopants between the atoms in this crystal, r²SCAN, HSE06 and DD-RSH-CAM mostly agree on the trend of the levels that all three give as values. Among 8 dopants, 22 pairs of those levels have the same charges and lie at least 5% of the gap apart in some functional, and all three put 20 of these pairs in the same order. That leaves out any level that one of them doesn't settle, on which they may agree less. On whether a dopant can turn positive, negative, both or neither anywhere in the gap, they agree for 12 of the 14 whose stable charges all three give.", "The remaining notes are on the crystal's structure and ground state.", "In r²SCAN, a gap as narrow as this crystal's is often half the real one, or less."]}, "run_times": {"this_property": ["Our DFT code, r²SCAN single point (2 atoms, 6×6×6 k-mesh): 4 s on 4 vCPUs (Intel Xeon).", "Our DFT code, HSE06 single point with band energies (2 atoms, 7×7×7 k-mesh, bands at 3 k-points): 10 s on 16 vCPUs (AMD EPYC).", "Our DFT code, r²SCAN single point with band energies (2 atoms, 7×7×7 k-mesh, bands at 4 k-points): 5 s on 4 vCPUs (Intel Xeon).", "Our DFT code, r²SCAN DFPT Γ-point phonons, permittivity and Born charges with their ground state (2 atoms, 9×9×9 k-mesh, further k-points of its own for the field's response): 20 s on 4 vCPUs (Intel Xeon).", "pydefect, finite-size charge corrections, 31 runs: 2 to 3 s each on 4 vCPUs, summing to 70 s.", "Its runs, timed or not, include those on the perfect crystal, and any on an element, but not those behind its hull of competing phases."]}}